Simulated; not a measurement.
{"formula": "Cs2RbIrCl6", "space_group": "Fm-3m", "property": "lattice thermal conductivity", "of": {"temperature_K": 600}, "method": {"name": "the phonons' Boltzmann equation with three-phonon, four-phonon and isotope scattering, and wave-like tunnelling between branches, on forces from r²SCAN+rVV10", "program": "The DFT code, phono3py 4.13 and FourPhonon 1.3, with our own scripts for the force constants", "known_error": "In our tests near 300 K, some in PBEsol, crystals that were too anharmonic for this method or had imaginary modes came out at 0.3 to 4 times the measured value."}, "notes": ["The crystal is taken as perfectly ordered, and any mixing of its elements on one kind of site, as in a solid solution, would usually lower the conductivity, and greatly if their masses differ widely.", "Wavevectors q are in the reciprocal axes of the conventional cell.", "The values leave out spin–orbit coupling.", "The remaining notes are on the crystal's structure and ground state.", "In our tests on compounds of Rh, Ir, Pd, Pt or Au with oxygen or a halogen, the gap in r²SCAN+rVV10 was typically 30 to 50% narrower than HSE06's, which may itself be too wide.", "With spin–orbit coupling a gap in r²SCAN+rVV10 is usually too narrow, so it needn't be nearer the real one than the gap without."], "caution": "Some of these results are doubtful; see the notes after them.", "structure": {"cell": {"a": 10.725}, "sites": [["Cs", "8c", 0.25, 0.25, 0.25], ["Rb", "4a", 0, 0, 0], ["Ir", "4b", 0.5, 0.5, 0.5], ["Cl", "24e", 0.2812, 0, 0]], "relaxed_in": "r²SCAN+rVV10", "starting_structure": "a calculated one from the Alexandria database"}, "values": {"conductivity_W_per_m_K": null}, "ground_state": {"method": "r²SCAN+rVV10", "program": "dft", "energy_above_hull_meV_per_atom": 8, "magnetic_order": "none"}, "notes_on_the_results": {"notes": ["The conductivity isn't settled, since in displacements as large as thermal motion's at 600 K the cubic forces are 30.4% of the harmonic ones, and we trust force constants of the lattice at rest only up to 30%. The fitted force constants give no imaginary phonon.", "Its phonons' widths are on average 76.9% of their frequencies, counting none as over 100%, where we trust this perturbation theory only up to 8%. Without four-phonon scattering, whose calculated rates are unsure once they are so high, the mean width would be 25.8%. The solution itself came to 0.23 W/(m K), as a mean over directions. That and the figures below may be far off, and count as no values. In our tests, crystals that were too anharmonic mostly came out at 0.4 to 0.9 times their measured conductivities, but CuI at 4 times. The force constants were fitted to the forces in 52 randomly displaced supercells, with Born charges found by perturbation theory with r²SCAN.", "The heat capacity is 1.32 MJ/(m³ K). In displacements as large as classical thermal motion's, the cubic forces are 30% of the harmonic ones. The strongest bonds set that figure, which says little of a loosely held atom. Over all the modes, most of which carry little heat, the phonons' widths are on average 76.9% of their frequencies, and would be 25.8% without four-phonon scattering. Four-phonon collisions make 69% of the scattering of those that carry the heat.", "Half of the heat is carried by phonons below 44 cm⁻¹, and nine tenths below 107, in a spectrum that reaches 351 and whose widest gap runs from 178 to 314. Half is carried by free paths of over 0.15 nm, in modes that hold 2.8% of the heat capacity. Half is carried by phonons that are faster than 1.1 km/s, and half by those that live longer than 0.17 ps. These medians follow whichever modes still carry the heat, so more scattering can raise them.", "By frequency, in steps of 20 cm⁻¹ from zero, the shares of the heat are 24, 24, 15, 10, 0 and 23%, with 5% above 120. By branch, counted from the lowest at each wavevector, the first 6 carry 17, 9, 0, 2, 3 and 16%, and the other 24 together 51%.", "These are the 8 modes with the largest shares of the heat on this mesh of 729 wavevectors, each with its number of equivalent wavevectors, its frequency, speed and lifetime, and their joint share: branch 6 at q = (1/3, 1/9, 1/9), ×24, 34 cm⁻¹, 2.1 km/s, 0.39 ps, 10.5%; branch 2 at q = (1/9, 1/9, 1/9), ×8, 13 cm⁻¹, 2.0 km/s, 0.47 ps, 5.5%; branch 1 at q = (1/9, 1/9, 1/9), ×8, 13 cm⁻¹, 2.0 km/s, 0.47 ps, 5.5%; branch 1 at q = (1/3, 1/9, 1/9), ×24, 16 cm⁻¹, 1.8 km/s, 0.16 ps, 3.3%; branch 1 at q = (2/9, 2/9, 0), ×12, 11 cm⁻¹, 1.1 km/s, 0.67 ps, 2.9%; branch 1 at q = (2/9, 0, 0), ×6, 7 cm⁻¹, 1.1 km/s, 1.1 ps, 2.5%; branch 2 at q = (2/9, 0, 0), ×6, 7 cm⁻¹, 1.1 km/s, 1.1 ps, 2.5%; branch 6 at q = (1/3, 1/3, 1/9), ×24, 38 cm⁻¹, 1.4 km/s, 0.20 ps, 2.4%. The modes nearest Γ also stand for the longer waves that the mesh misses, so their shares, and those of the lowest frequencies, depend on the mesh. The four-phonon rates are sampled at random, so the lifetime and share of a mode that is scattered mostly that way can be far off.", "It would be 35% higher without four-phonon scattering, the same with one isotope of each element, and the same by relaxation times. Tunnelling between modes gives 96% of it, or 0.22 W/(m K), which is left out of the shares of the heat above. In grains of 100 nm, whose walls scatter every phonon, it is 0.23 W/(m K), or 100% as much. That includes 0.22 W/(m K) of tunnelling, which was calculated again with the walls' scattering added to the modes' widths. Of the heat in those grains, tunnelling aside, half is carried below 44 cm⁻¹ and nine tenths below 107, and the lowest three branches carry 26%. Tunnelling isn't calculated again for the mean values without four-phonon scattering and with one isotope of each element, but is held at 0.22 W/(m K).", "By the fitted force constants, the lowest optical mode at Γ is 17 cm⁻¹, with 100% of its kinetic energy on Cl; and the lowest mode of the waves that double the cell, at X, is 22 cm⁻¹, moving the atoms mostly across the wavevector, with 100% of its kinetic energy on Cl. Under 40 cm⁻¹ the fit can be off by tens of cm⁻¹, and can hide a weak instability. A mode can be low because its atoms are heavy, so these shares needn't show which atom is held most loosely.", "At 600 K its phonons are strongly damped. Heat then also shifts their frequencies, which is left out, and can change the value by a third or more.", "A separate calculation of its harmonic spectrum, by frozen waves, found no imaginary mode at its own wavevectors."]}, "run_times": {"this_property": ["Drawing of randomly displaced supercells: 1 s on 4 vCPUs (Intel Xeon).", "r²SCAN+rVV10 single point, 38 runs: from 13 s (40 atoms, 2 k-points) to 35 s (50 atoms, 2 k-points) on 4 vCPUs (Intel Xeon), summing to 14 min.", "r²SCAN+rVV10 single point, 18 runs: from 7 s (30 atoms, 9 k-points) to 32 s (50 atoms, 2×2×2 k-mesh) on 16 vCPUs (Intel Xeon), summing to 4.0 min.", "r²SCAN DFPT permittivity and Born charges with their ground state (10 atoms, 4×4×4 k-mesh, further k-points of its own for the field's response): 15 s on 16 vCPUs (Intel Xeon).", "phono3py and FourPhonon, phonon Boltzmann transport with three-phonon scattering and randomly sampled four-phonon processes, after a fit of force constants to given forces (10 atoms, 729 three-phonon q-points): 40 s on 16 vCPUs (AMD EPYC).", "Together these used 2.3 vCPU-hours."]}}